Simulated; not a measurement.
{"material": "amorphous SiO₂/largely crystalline HfO₂ with an oxide layer of 50% Ba and 50% V", "family": "dipole layers between amorphous silica and largely crystalline hafnia", "design": {"dopant": "Ba", "codopant": "V", "share": 50}, "added_cations_1e14_per_cm2": {"Ba": 3.63, "V": 3.63}, "method": "Learned potentials made this structure. NEP89 quenched the two films, and PET-MAD relaxed them, and then, with every mass set to 25 u, melted the middle of the stack at 5000 K, held it at 3200 K for 4.5 ps, cooled it to 1400 K in 9 ps and then to 100 K, and relaxed it. r²SCAN at 500 eV (PAW, Γ point, dipole correction) then relaxed it for up to 12 steps, towards 0.12 eV/Å. Atoms tagged 0 stayed where the potentials put them, and those tagged 2 moved as one body. The undoped stacks' and crystalline oxides' values were calculated beforehand in the DFT code, with the same PAW files. A threshold shift is the vacuum step of a blank, which is the same stack with a layer of HfO₂, less this stack's.", "check_against_measurements": "This method missed its check: for six elements, differences between mean shifts were 0.32 V off, where 0.25 was allowed and predicting no change gives 0.44. That supports a large change's direction, and not its size. The other quantities are unchecked. No measured shift was compared for Ba. No measured shift was compared for V.", "limits": "There is no silicon channel, gate metal or fixed charge, and the layer was put at the interface by hand. The potentials have no explicit long-range electrostatics. PET-MAD's energies favour large dipoles more than r²SCAN's do, so it probably exaggerates differences between layers. The slab's free faces can set its gap. The melt's height is fixed by an assumed volume for each oxide, which the added thickness mostly repeats.", "note": "This is one small glass. Its step scatters from glass to glass by 0.6 to 1.2 V, depending on the layer, so only the mean of many is a prediction. A state's shares are as the DFT code divides it among the atoms, and another division would give other shares.", "zero_of_the_shifts": "The blank only adds HfO₂ to HfO₂, which should shift nothing, yet its vacuum step lies 0.26 ± 0.05 V from that of the stack with no layer, for an unknown cause. So the zero of these shifts is unsure by about that much, and those from the blank were mostly more negative than the measured ones.", "threshold_shift_of_all_cells_V": {"mean": -0.621, "standard_error": 0.083, "cells": 127, "mean_from_the_stack_with_no_layer": -0.362}, "r2SCAN": {"vacuum_step_hafnia_less_silica_eV": -0.892, "slab_gap_eV": 2.202, "highest_filled_state_shares": {"O": 0.93, "Si": 0.0, "Hf": 0.05, "V": 0.01, "Ba": 0.0}, "lowest_empty_state_shares": {"O": 0.26, "Si": 0.01, "Hf": 0.03, "V": 0.7, "Ba": 0.0}, "threshold_shift_V": -0.884, "largest_force_left_eV_per_angstrom": 0.491, "dopants": {"Ba": {"effective_coordination_number": 5.24, "oxygen_bond_angstrom": 2.685, "share_of_its_oxygens_on_Si": 0.41, "share_of_its_oxygens_on_Hf": 0.36}, "V": {"effective_coordination_number": 3.83, "oxygen_bond_angstrom": 1.729, "share_of_its_oxygens_on_Si": 0.19, "share_of_its_oxygens_on_Hf": 0.5}}, "Si_O_Si_bridges": 44, "oxygens_on_one_Si": 8, "O_O_bonds": 0}, "structure_from_the_learned_potentials": {"cell_angstrom": [10.5, 10.5, 30.0], "elements": "O O Si O Si Si Si O O O O Si O O O O O O O Si O Si O Si O Si Si O O Si O Si O O O O O Si O O Si O Si Si O O Si O O O O Si Si O O O Si O Si O O O O O O O O Si O Si Si O O O O O Hf O O Hf Hf Hf O O Hf O O O O O Hf O O Hf Hf Hf Hf O O O O O Hf O Hf O O O Hf O O O O O O O Hf Hf Hf Hf Hf O Hf Hf O O O O O O Hf O O Hf O O O Hf O O Hf O O O O O V O V O Ba O O O Ba Ba V O Ba O O O O V O O", "tags": "1010111001001001011010101001001001000011101110100000010011100111011000101121211111112112222112121211112112212112222211111121211111112111122111111111111111111111111111", "positions_angstrom": [[3.511, 1.368, 9.967], [4.858, 1.587, 7.557], [4.89, 6.736, 9.472], [4.294, 5.002, 6.635], [9.849, 3.104, 11.402], [3.821, 1.914, 11.546], [5.416, 1.858, 15.284], [9.667, 4.363, 6.04], [8.791, 8.791, 8.183], [10.214, 1.586, 11.643], [9.619, 6.216, 7.703], [8.195, 3.984, 6.66], [4.066, 5.799, 10.509], [8.882, 0.385, 5.088], [7.023, 5.058, 6.304], [10.313, 3.891, 10.023], [2.601, 3.229, 5.824], [5.427, 1.62, 11.788], [8.235, 3.366, 11.025], [2.325, 1.642, 5.925], [8.267, 10.492, 15.611], [7.65, 1.052, 5.934], [5.145, 3.21, 14.539], [9.894, 7.629, 8.439], [6.284, 7.038, 13.008], [5.708, 5.776, 6.892], [1.197, 8.036, 6.164], [9.878, 6.462, 12.365], [0.794, 8.129, 7.761], [0.125, 5.529, 6.609], [5.58, 7.83, 10.411], [8.999, 10.402, 8.189], [2.305, 1.253, 7.528], [3.686, 5.566, 13.28], [0.942, 1.291, 5.182], [7.701, 0.554, 7.486], [5.988, 5.991, 8.48], [3.509, 1.893, 8.434], [5.81, 9.512, 12.278], [7.97, 8.123, 11.338], [3.279, 5.111, 11.78], [0.524, 9.231, 5.311], [6.394, 8.06, 11.819], [6.3, 0.514, 12.623], [10.369, 3.892, 12.709], [8.339, 3.732, 8.257], [0.543, 5.395, 12.75], [3.242, 3.494, 8.444], [4.696, 9.592, 7.0], [5.389, 7.23, 6.23], [7.774, 2.646, 5.881], [4.857, 0.524, 6.299], [4.173, 8.086, 6.908], [8.356, 5.798, 10.215], [3.883, 7.493, 8.402], [3.593, 0.827, 5.316], [8.735, 4.296, 9.715], [6.031, 0.731, 14.208], [9.102, 7.02, 11.068], [1.544, 5.079, 7.269], [6.196, 0.616, 5.401], [10.197, 9.57, 11.843], [3.631, 3.532, 11.595], [10.233, 7.513, 10.005], [0.556, 6.672, 5.543], [9.079, 0.347, 9.734], [1.702, 5.492, 11.592], [10.387, 0.167, 5.668], [2.803, 8.039, 6.047], [2.924, 4.26, 7.039], [9.263, 0.25, 11.379], [10.269, 0.291, 7.279], [5.065, 2.696, 21.643], [8.544, 0.847, 22.091], [6.121, 4.419, 23.088], [8.461, 5.515, 14.662], [1.847, 6.166, 24.065], [5.08, 6.202, 21.593], [0.602, 0.757, 20.785], [1.46, 6.038, 20.525], [3.152, 7.659, 17.532], [5.44, 9.404, 19.472], [2.129, 2.911, 18.426], [8.493, 7.862, 22.011], [9.532, 0.917, 23.842], [7.565, 2.558, 20.458], [2.679, 9.615, 22.223], [6.12, 0.919, 23.095], [8.318, 2.667, 24.189], [3.176, 7.917, 24.026], [7.009, 6.171, 22.47], [2.633, 9.372, 15.995], [8.406, 3.072, 15.67], [1.847, 9.663, 24.068], [4.066, 7.931, 22.198], [7.01, 2.668, 22.47], [1.557, 2.515, 20.299], [8.316, 6.161, 24.185], [1.132, 7.906, 21.002], [1.964, 5.948, 18.527], [9.892, 9.465, 19.666], [7.398, 9.698, 20.404], [9.534, 4.417, 23.83], [6.613, 7.828, 18.86], [6.598, 2.322, 18.58], [3.172, 0.915, 24.016], [0.095, 2.659, 23.126], [2.419, 0.242, 18.145], [7.01, 9.669, 22.473], [8.509, 4.378, 22.089], [2.68, 6.19, 22.226], [8.315, 9.663, 24.195], [0.094, 6.164, 23.129], [0.094, 9.663, 23.138], [6.119, 7.919, 23.097], [0.807, 4.412, 24.902], [4.124, 4.426, 22.186], [4.019, 0.974, 22.141], [0.176, 6.861, 17.61], [9.08, 4.296, 20.104], [3.357, 4.407, 18.31], [0.539, 4.337, 20.938], [9.532, 7.917, 23.838], [8.545, 7.964, 19.734], [3.174, 4.419, 24.014], [4.652, 9.216, 17.491], [5.47, 0.816, 19.088], [3.638, 8.412, 19.874], [8.31, 1.117, 18.188], [5.294, 3.893, 18.642], [6.399, 5.709, 18.576], [5.107, 9.667, 21.55], [0.806, 0.917, 24.912], [9.166, 0.8, 20.113], [10.358, 1.385, 16.29], [7.009, 5.764, 16.685], [2.587, 2.718, 22.209], [1.846, 2.664, 24.063], [0.805, 7.911, 24.91], [7.506, 5.95, 20.36], [1.656, 9.583, 20.101], [3.114, 4.512, 20.338], [8.972, 7.794, 17.697], [3.01, 0.912, 20.446], [10.039, 2.587, 19.576], [7.859, 0.577, 12.159], [3.447, 10.452, 16.913], [3.932, 1.336, 15.871], [8.456, 4.758, 16.123], [4.486, 6.255, 18.112], [1.682, 2.53, 14.906], [7.891, 4.157, 18.404], [1.739, 6.881, 16.148], [9.996, 6.24, 19.531], [1.969, 9.584, 11.124], [6.916, 8.101, 15.532], [2.885, 5.93, 15.06], [3.079, 4.591, 16.087], [6.532, 4.501, 13.067], [2.831, 1.112, 12.482], [6.367, 1.864, 16.595], [9.996, 5.114, 16.788], [1.234, 5.442, 14.173], [8.719, 1.338, 16.417], [1.413, 8.384, 18.308], [4.091, 7.001, 15.536]]}, "structure_after_r2SCAN": {"cell_angstrom": [10.5, 10.5, 30.0], "elements": "O O Si O Si Si Si O O O O Si O O O O O O O Si O Si O Si O Si Si O O Si O Si O O O O O Si O O Si O Si Si O O Si O O O O Si Si O O O Si O Si O O O O O O O O Si O Si Si O O O O O Hf O O Hf Hf Hf O O Hf O O O O O Hf O O Hf Hf Hf Hf O O O O O Hf O Hf O O O Hf O O O O O O O Hf Hf Hf Hf Hf O Hf Hf O O O O O O Hf O O Hf O O O Hf O O Hf O O O O O V O V O Ba O O O Ba Ba V O Ba O O O O V O O", "tags": "1010111001001001011010101001001001000011101110100000010011100111011000101121211111112112222112121211112112212112222211111121211111112111122111111111111111111111111111", "positions_angstrom": [[3.541, 1.364, 9.946], [4.858, 1.587, 7.557], [4.864, 6.699, 9.432], [4.294, 5.002, 6.635], [10.009, 3.019, 11.331], [3.816, 1.846, 11.508], [5.678, 1.922, 15.043], [9.667, 4.363, 6.04], [8.791, 8.791, 8.183], [10.352, 1.506, 11.604], [9.619, 6.216, 7.703], [8.195, 3.984, 6.66], [4.092, 5.592, 10.303], [8.882, 0.385, 5.088], [7.023, 5.058, 6.304], [10.406, 3.827, 9.932], [2.601, 3.229, 5.824], [5.458, 1.674, 11.675], [8.381, 3.285, 11.002], [2.325, 1.642, 5.925], [8.442, 10.209, 15.13], [7.65, 1.052, 5.934], [5.476, 3.3, 14.33], [9.894, 7.629, 8.439], [6.417, 7.139, 13.039], [5.708, 5.776, 6.892], [1.197, 8.036, 6.164], [9.884, 6.407, 12.34], [0.794, 8.129, 7.761], [0.125, 5.529, 6.609], [5.539, 7.658, 10.492], [8.999, 10.402, 8.189], [2.305, 1.253, 7.528], [3.795, 5.62, 12.986], [0.942, 1.291, 5.182], [7.701, 0.554, 7.486], [5.988, 5.991, 8.48], [3.509, 1.893, 8.434], [5.864, 9.556, 12.054], [7.975, 8.082, 11.218], [3.246, 5.04, 11.562], [0.524, 9.231, 5.311], [6.435, 8.075, 11.773], [6.36, 0.542, 12.443], [10.62, 3.826, 12.583], [8.339, 3.732, 8.257], [0.627, 5.382, 12.6], [3.242, 3.494, 8.444], [4.696, 9.592, 7.0], [5.389, 7.23, 6.23], [7.774, 2.646, 5.881], [4.857, 0.524, 6.299], [4.173, 8.086, 6.908], [8.382, 5.712, 10.233], [3.883, 7.493, 8.402], [3.593, 0.827, 5.316], [8.822, 4.24, 9.701], [6.057, 0.68, 14.026], [9.117, 6.982, 11.032], [1.544, 5.079, 7.269], [6.196, 0.616, 5.401], [10.139, 9.487, 11.927], [3.496, 3.452, 11.574], [10.238, 7.453, 9.987], [0.556, 6.672, 5.543], [9.115, 0.331, 9.724], [1.714, 5.547, 11.387], [10.387, 0.167, 5.668], [2.803, 8.039, 6.047], [2.924, 4.26, 7.039], [9.347, 0.208, 11.352], [10.269, 0.291, 7.279], [5.447, 2.326, 21.163], [8.882, 0.496, 21.646], [6.48, 4.053, 22.633], [8.577, 4.648, 14.241], [2.205, 5.799, 23.61], [5.445, 5.835, 21.118], [0.972, 0.476, 20.382], [1.806, 5.674, 20.11], [3.556, 7.418, 17.285], [5.794, 9.138, 19.021], [2.408, 2.682, 17.891], [8.837, 7.514, 21.568], [9.89, 0.55, 23.388], [7.995, 2.247, 20.015], [3.06, 9.276, 21.777], [6.478, 0.552, 22.64], [8.676, 2.3, 23.734], [3.535, 7.551, 23.571], [7.368, 5.805, 22.015], [3.046, 9.6, 15.176], [9.364, 2.55, 15.605], [2.205, 9.296, 23.613], [4.431, 7.556, 21.758], [7.368, 2.302, 22.015], [1.947, 2.189, 19.798], [8.674, 5.795, 23.73], [1.572, 7.538, 20.644], [2.34, 5.684, 18.132], [10.271, 9.112, 19.397], [7.742, 9.374, 19.958], [9.892, 4.051, 23.375], [6.933, 7.531, 18.404], [6.992, 2.042, 18.154], [3.531, 0.548, 23.561], [0.454, 2.293, 22.671], [2.695, -0.015, 17.598], [7.368, 9.302, 22.018], [8.864, 4.044, 21.64], [3.069, 5.795, 21.786], [8.674, 9.296, 23.74], [0.453, 5.798, 22.674], [0.452, 9.296, 22.683], [6.478, 7.552, 22.642], [1.165, 4.046, 24.447], [4.488, 4.047, 21.738], [4.372, 0.618, 21.686], [0.541, 6.66, 17.225], [9.467, 3.945, 19.665], [3.741, 4.117, 17.866], [0.881, 3.96, 20.511], [9.89, 7.551, 23.383], [8.871, 7.647, 19.327], [3.533, 4.052, 23.559], [4.934, 8.989, 17.019], [5.852, 0.52, 18.572], [4.003, 8.102, 19.378], [8.636, 0.664, 17.804], [5.676, 3.598, 18.272], [6.761, 5.401, 18.149], [5.464, 9.298, 21.09], [1.165, 0.551, 24.457], [9.547, 0.481, 19.694], [10.84, 0.408, 15.97], [7.462, 5.507, 16.311], [2.968, 2.345, 21.752], [2.204, 2.298, 23.608], [1.164, 7.545, 24.455], [7.886, 5.628, 19.9], [1.974, 9.247, 19.742], [3.436, 4.107, 19.887], [9.351, 7.603, 17.33], [3.39, 0.561, 19.947], [10.426, 2.248, 19.064], [7.925, 0.634, 12.056], [3.808, 10.358, 16.433], [4.273, 1.487, 15.843], [8.799, 4.299, 15.82], [4.852, 5.94, 17.738], [1.554, 2.561, 15.08], [8.307, 3.832, 17.921], [2.083, 6.923, 15.822], [10.366, 5.935, 19.123], [1.97, 9.31, 12.793], [7.103, 7.99, 15.415], [3.153, 5.857, 14.748], [3.284, 4.49, 15.748], [6.474, 4.568, 12.606], [2.95, 1.068, 12.571], [6.835, 1.943, 16.176], [10.316, 4.998, 16.244], [1.398, 5.558, 13.969], [9.241, 0.788, 16.09], [1.754, 8.148, 17.974], [4.406, 6.854, 15.271]]}, "run_times": ["melt and quench of 2 cells with the learned potential PET-MAD, 64 runs (166 atoms): 2,913 to 5,235 s each on 4 vCPUs (AMD EPYC, Intel Xeon).", "r²SCAN relaxation, 128 runs (166 atoms): 122 to 1,188 s each on 16 vCPUs (AMD EPYC, Intel Xeon).", "HSE06 single point, 4 runs (166 atoms): 581 to 1,053 s each on 16 vCPUs (AMD EPYC)."]}